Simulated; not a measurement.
{"formula": "Ca2MgBi2", "space_group": "Cmc2_1", "property": "quasiparticle band gap", "method": {"name": "G₀W₀ from r²SCAN, without phonons or spin–orbit coupling, but for the values that name the coupling", "program": "dft", "known_error": "In our tests on nine simple compounds of Tl, Pb or Bi, G₀W₀ from r²SCAN was 0.3 eV too wide on average with spin–orbit coupling."}, "notes": ["For the gap with spin–orbit coupling, each band edge is moved as the coupling moves it in r²SCAN.", "The DFT code gives the quasiparticle levels, and our own scripts extrapolate them in plane waves and k-points and interpolate them onto a denser mesh of k-points.", "Coordinates of k are in the reciprocal axes of the conventional cell.", "The remaining notes are on the crystal's structure and ground state.", "The ground state's two gaps alone don't show whether spin–orbit coupling has inverted the bands."], "values": {"band_gap_eV": 1.15, "gap_type": "indirect", "valence_top_at": "Γ", "conduction_bottom_at": "zone-boundary point k = (0, 1, 0)", "least_direct_gap_eV": 1.33, "least_direct_gap_at": "near k = (0, 0.25, 0)", "numerical_error_eV": 0.06, "quasiparticle_weight_at_valence_top": 0.77, "quasiparticle_weight_at_conduction_bottom": 0.76, "gap_between_the_same_states_in_r²SCAN_eV": 0.62, "gap_between_the_same_states_with_bare_exchange_eV": 5.3, "band_gap_with_spin_orbit_eV": 0.68, "least_direct_gap_with_spin_orbit_eV": 0.93}, "structure": {"cell": {"a": 4.726, "b": 17.624, "c": 7.444}, "sites": [["Ca", "4a", 0, 0.023, 0], ["Ca", "4a", 0, 0.1982, 0.3198], ["Mg", "4a", 0, 0.401, 0.1697], ["Bi", "4a", 0, 0.178, 0.7752], ["Bi", "4a", 0, 0.433, 0.7798]], "relaxed_in": "r²SCAN+rVV10", "starting_structure": "a calculated one from the Open Quantum Materials Database"}, "ground_state": {"method": "r²SCAN+rVV10", "program": "dft", "energy_above_hull_meV_per_atom": 0, "band_gap_eV": 0.6, "band_gap_with_spin_orbit_eV": 0.13, "magnetic_order": "none"}, "notes_on_the_results": {"notes": ["G₀W₀ starts from r²SCAN without rVV10, whose gap on this structure is 0.62 eV.", "On 40 k-points, with the screening and the empty bands cut off at 100 eV, G₀W₀'s gap is an unconverged 1.07 eV. Extrapolating the mesh, from 10 and 40 points, changes that by +0.04 eV. Extrapolating the basis, by runs with harder PAW files and cutoffs of up to 260 eV on a coarser mesh, and by a remainder that is fitted to higher cutoffs in small cells, changes it by +0.04 eV. The numerical error is about ±0.06 eV, mostly from the basis.", "With the coupling, r²SCAN's least direct gap is 0.59 eV. Its bands are taken not to be inverted, since the states on the gap's two sides don't exchange their weights on the elements."]}, "run_times": {"this_property": ["G₀W₀@r²SCAN quasiparticle energies with their ground state, 4 runs (10 atoms): from 29 s (4 k-points, 764 bands, 100 eV screening cutoff) to 1.9 min (10 k-points, 764 bands, 100 eV screening cutoff) on 4 vCPUs (Intel Xeon), summing to 5.0 min.", "G₀W₀@r²SCAN quasiparticle energies with their ground state, 2 runs (10 atoms): 92 s (40 k-points, 764 bands, 100 eV screening cutoff) and 1.7 min (4 k-points, 3,027 bands, 260 eV screening cutoff) on 16 vCPUs (Intel Xeon).", "r²SCAN+rVV10 single point with band energies, 2 runs (10 atoms, 120 k-points): 24 s (bands at 7 k-points) and 28 s (bands at 2 k-points) on 4 vCPUs (Intel Xeon).", "r²SCAN single point, 2 runs (10 atoms): 10 s (36 k-points) and 19 s (144 k-points) on 4 vCPUs (AMD EPYC).", "r²SCAN single point with band energies (10 atoms, 120 k-points, bands at 102 k-points): 20 s on 16 vCPUs (AMD EPYC).", "r²SCAN single point with band energies, 2 runs (10 atoms, 120 k-points): 25 s (bands at 14 k-points) and 26 s (bands at 24 k-points) on 4 vCPUs (AMD EPYC).", "r²SCAN+SOC single point with band energies, 2 runs (10 atoms, 48 k-points): 21 s (bands at 7 k-points) and 32 s (with a search for the band edges over many further k-points) on 16 vCPUs (Intel Xeon).", "r²SCAN single point with band energies, 2 runs (10 atoms): 21 s (120 k-points, bands at 2 k-points) and 21 s (48 k-points, bands at 7 k-points) on 4 vCPUs (Intel Xeon).", "Together these used 1.7 vCPU-hours."]}}